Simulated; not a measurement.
{"formula": "EuMg2Bi2", "space_group": "P-3m1", "property": "magnetic ground state among collinear orders", "method": {"name": "r²SCAN+rVV10", "program": "dft", "known_error": "On compounds whose moments are Eu's in our tests, it told rightly whether a magnet has a net moment or is an antiferromagnet in 40 of 65, gave a net moment to 25 of the 51 antiferromagnets, and gave moments to all 6 that have no magnetic order. Its competing phases and elements may have used one too. Put on one zero, their energies agreed within 0.13 meV per atom in nine of ten, but about one magnetic run in fifty ended in another state."}, "notes": ["The moments are spins alone, and a site's is that within a sphere whose radius is about 0.4 of its atom's shortest bond.", "The values with spin–orbit coupling rest on a further run, with no atom moved and the spins started along c. All the others leave it out.", "r²SCAN can make the volume of a compound of divalent Eu 5% too small.", "r²SCAN puts europium's filled 4f states too high, so the real gap may be much wider than r²SCAN's.", "With spin–orbit coupling a gap in r²SCAN+rVV10 is usually too narrow, so it needn't be nearer the real one than the gap without."], "caution": "Some of these results are doubtful; see the notes after them.", "values": {"magnetic_order": "antiferromagnetic", "kind_of_order_is_decided_in_this_method": true, "net_moment_μB_per_formula_unit": 0.0, "site_moments_μB": {"Eu": [6.95, -6.95]}, "with_spin_orbit": {"sizes_of_spin_moments_μB": {"Eu": 6.92}}, "without_it_on_the_same_k_points": {"sizes_of_spin_moments_μB": {"Eu": 6.95}}, "list_of_orders": [{"order": "the ground state's order (spins opposed in none of the Eu–Eu pairs at 4.77 Å and all at 7.80 Å)", "energy_meV_per_magnetic_atom": -1.1}, {"order": "parallel spins", "energy_meV_per_magnetic_atom": 0}, {"order": "spins opposed in 2/3 of the Eu–Eu pairs at 4.77 Å and none at 7.80 Å", "energy_meV_per_magnetic_atom": 3.4}, {"order": "spins opposed in 2/3 of the Eu–Eu pairs at 4.77 Å and all at 7.80 Å", "energy_meV_per_magnetic_atom": 4.0}]}, "measured": ["The measured magnetic order is antiferromagnetic, in an A-type pattern, with k = (0, 0, 1/2), at 4 K, by neutron diffraction, on a single crystal (Pakhira et al., arXiv:2009.06880, 2020).", "A real order can be non-collinear, or repeat over a longer distance than any of the few arrangements that are calculated.", "Measured: saturation moment per atom 1.36 μB (trigonal CaAl2Si2-type, single crystal, 2 K, SQUID magnetometry)."], "structure": {"cell": {"a": 4.773, "c": 7.8}, "sites": [["Eu", "1a", 0, 0, 0], ["Mg", "2d", "1/3", "2/3", 0.372], ["Bi", "2d", "1/3", "2/3", 0.7521]], "relaxed_in": "r²SCAN+rVV10", "starting_structure": "a measured one from the Crystallography Open Database"}, "ground_state": {"method": "r²SCAN+rVV10", "program": "dft", "energy_above_hull_meV_per_atom": 0}, "notes_on_the_results": {"notes": ["By their coarse meshes of k-points, the list's energies can be several meV off.", "Spins are parallel out to 4.77 Å, and opposed in all of the Eu–Eu pairs at 7.80 Å and in none at 8.27 Å. The spins form alternating (001) layers, 7.8 Å apart.", "This is the lowest state found from four collinear starts. The list's distances and energies, per Eu, are from rougher runs with fewer k-points, on the structure relaxed from parallel spins. With the full k-points, and relaxed only where that promised a gain, this state lies 1.2 meV per Eu below parallel spins. Relaxing this order promised next to no gain, so its structure is the one to which the parallel start relaxed."]}}